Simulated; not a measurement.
{"film": "amorphous HfSiO₄", "guest": "Ba", "method": "Plane-wave PAW DFT in our DFT code, at Γ, in fixed periodic cells with one added atom of the guest. Many starts were proposed by a learned potential, and r²SCAN found every structure here, with a cutoff of 330 eV, coarse grids and a held total spin. Energies are single points at those structures, with a free spin and the program's search for lower electronic states, in r²SCAN, r²SCAN+rVV10 and PBEsol at 570 eV, and in HSE06 and DD-PBE0 at 510 eV. (The cutoffs are smooth, and the program's warnings quote their upper ends, 10% higher.) Another method may prefer another site, spin or path than r²SCAN's. DD-PBE0 is PBE0 with 1/ε∞ of exact exchange, here 0.33. A full shell with a wide gap was tested for a magnetic state only in r²SCAN. There is no spin–orbit coupling, and no thermal or zero-point term. A cell's highest filled and lowest empty Kohn–Sham levels are given where they lie at the guest, shifted for its images, which can put them outside the gap.", "cells": "The film is modelled by 6 periodic cells, with no surface, which were chosen from 8 for a low energy, a wide gap and few dangling bonds. First the learned potential PET-MAD-S 1.6 quenched them from the melt at a median rate of about 70 K/ps, with springs to keep hot anions from pairing. r²SCAN, in an earlier build of our DFT code, then aged each by keeping whichever of over 100 local disturbances lowered it, and r²SCAN+rVV10 relaxed it to zero stress. This record uses 3 of them.", "check_against_measurements": "We found no measured energy of solution or charge level to check these against. Ten ions' bonds in silica, two silicate glasses and As₂Se₃ were a mean of 3.7% from those in X-ray absorption, and mostly too long, which missed our mark of 3%. The measured ions have compensating charges nearby, which these lack, and six are in a glass of another composition.", "known_errors": "Cells scatter by a median 0.14 eV, and in 10 trials another seed's first search moved the stablest energy by a mean of 0.15 eV (each about 6% of a typical one), and at worst by 0.65 eV. In cells four times as large, 9 energies at charge +1 moved by a mean of 0.02 eV (about 1%), 16 at +2 by 0.10 eV (2%), and 10 at higher charges by 0.25 eV (5%), and at worst by 0.53 eV. About a tenth of charged sites have a potential that is centred away from the guest, and can be further off. VASP's r²SCAN, at the same structures, differed from 21 energies of solution by a mean of 0.04 eV (1.5%). A search twice as hard found a site over 0.1 eV lower for 16 of 81 charges, and ended that much higher for 3. Real films have rarer and deeper sites, and other defects, than a few small cells do, and their density may differ.", "film_alone": {"atoms_in_a_cell": {"Hf": 18, "O": 72, "Si": 18}, "density_g_per_cm3": 5.52, "r²SCAN_permittivity_at_Γ_as_a_median_of_three_cells": {"static": 8.7, "optical": 3.03}, "gap_at_Γ_eV": {"r²SCAN": 4.81, "r²SCAN+rVV10": 4.77, "PBEsol": 4.25, "HSE06": 5.96, "DD-PBE0": 7.52}}, "definitions": "An energy of solution is that of moving one atom from its own crystal (bcc Ba, relaxed in each semilocal method on a dense mesh), or from the vacuum, to the lowest site found in a cell. Any electrons go to or from the middle of that method's gap. A real contact sets another Fermi level, and each eV higher adds the charge × 1 eV, so a negative energy needn't mean that the metal dissolves. A charge is the whole cell's, and needn't be the guest's oxidation state. Its images are corrected by Kumagai and Oba's scheme. Charges from 0 to +2 were tried. A learned potential relaxed over 100 starts in a cell, in its voids and its bonds, and at each charge r²SCAN relaxed the lowest few and some others. In cell 1 r²SCAN also started from low sites found there for Sr. In cell 2 r²SCAN also started from low sites found there for Sr. In cell 3 r²SCAN also started from low sites found there for Sr. The guest replaces no atom, so a slow reaction with the film could end lower. A charge has values only if r²SCAN leaves no loose electron, hole or spin in the film in at least half of the cells, though the film's own bonds may take up or give a pair of electrons. A level under 0 or over the gap lies in a band. Two of the film's atoms count as bonded up to 0.33 Å over their covalent radii's sum, unless both are Si, Ge, B or P and they share two or more N, O or C neighbours. A bond is listed as broken or made only if their distance also changes by over 0.5 Å, and a metal's contacts with metals, Si or Ge aren't listed.", "stablest_charge_at_mid-gap": {"r²SCAN": "+2", "r²SCAN+rVV10": "+2", "PBEsol": "+2", "HSE06": "+2", "DD-PBE0": "+2"}, "its_mean_energy_of_solution_eV": {"from_its_crystal": {"r²SCAN": -4.89, "r²SCAN+rVV10": -5.2, "PBEsol": -4.46}, "from_the_free_atom": {"r²SCAN": -6.9, "r²SCAN+rVV10": -7.4, "PBEsol": -6.58, "HSE06": -6.73, "DD-PBE0": -7.05}}, "references'_moments_μB": {"an_atom_of_its_crystal": {"r²SCAN": 0.0, "r²SCAN+rVV10": 0.1, "PBEsol": 0.0}}, "mean_charge_levels_over_the_valence_edge_eV": {"r²SCAN": {"+2/0": 3.78}, "r²SCAN+rVV10": {"+2/0": 3.75}, "PBEsol": {"+2/0": 3.44}, "HSE06": {"+2/0": 4.6}, "DD-PBE0": {"+2/0": 5.53}}, "methods_agree_on": {"the_stablest_charge": true, "the_sign_from_its_crystal": true, "the_sign_from_the_free_atom": true}, "by_charge": {"0": {"mean_from_its_crystal_eV": {"r²SCAN": -2.15, "r²SCAN+rVV10": -2.48, "PBEsol": -1.82}, "mean_from_the_free_atom_eV": {"r²SCAN": -4.16, "r²SCAN+rVV10": -4.67, "PBEsol": -3.93, "HSE06": -3.49, "DD-PBE0": -3.51}, "r²SCAN_lowest_sites": {"cell 1": {"from_its_crystal_eV": -2.67, "film's_bonds_changed": {"broken": {"Hf–O": 5, "Si–O": 2}, "made": {"Hf–O": 3}}, "neighbours_Å": "O 2.64, O 2.71, O 2.74, O 2.79, O 2.92, O 2.93, O 3.15", "guest's_Bader_charge_e": 1.72, "cell's_moment_μB": 0, "atoms_within_3.6_Å_of_the_guest_xyz": "O 0.18 -0.49 -2.59; O 0.32 1.93 1.88; O 1.57 -1.95 -1.11; O 2.45 0.12 1.31; O -2.01 -1.20 1.75; O 0.62 -1.08 2.66; O 2.68 1.50 -0.74; O -1.85 1.14 -2.58; Si -1.01 2.83 1.53; O -1.18 3.22 -0.01; Si 1.32 -1.72 -2.78; Si 2.12 -0.45 2.80; O -2.27 1.93 1.93"}, "cell 2": {"from_its_crystal_eV": -1.53, "film's_bonds_changed": {"broken": {"Hf–O": 4}, "made": {"Hf–O": 2}}, "neighbours_Å": "O 2.49, O 2.59, O 2.72, O 2.75, O 2.77, O 2.80, O 2.82, O 3.12", "guest's_Bader_charge_e": 1.66, "cell's_moment_μB": 0, "atoms_within_3.6_Å_of_the_guest_xyz": "O -1.36 -1.83 -0.99; O -1.66 1.13 -1.64; O 1.33 -2.29 -0.63; O -0.43 -2.21 1.59; O 0.96 2.51 -0.67; O -1.48 0.91 2.20; O 2.41 1.18 0.87; O 1.54 -0.46 2.67; Si 2.09 1.00 2.46; Si 2.53 2.24 -0.37; Hf -0.35 -3.39 0.01; O 0.93 -1.35 -3.10"}, "cell 3": {"from_its_crystal_eV": -2.24, "film's_bonds_changed": {"broken": {"Hf–O": 4, "Si–O": 1}, "made": {"Hf–O": 1}}, "neighbours_Å": "O 2.81, O 2.85, O 2.92, O 2.99, O 3.02, O 3.09, O 3.18, O 3.21, O 3.35", "guest's_Bader_charge_e": 1.72, "cell's_moment_μB": 0, "atoms_within_3.6_Å_of_the_guest_xyz": "O 2.50 1.20 0.49; O 0.06 2.75 0.74; O 2.64 -0.86 -0.90; O -1.15 -1.16 2.50; O -1.98 1.40 1.80; O 0.42 0.00 -3.06; O -0.36 -2.84 -1.37; O 0.32 2.36 -2.15; O -2.56 -2.10 0.53; Si -1.50 2.82 1.18; O 1.48 1.64 2.68; Si 3.32 0.61 -0.81; O 1.68 -0.94 2.90; O -0.41 -3.31 1.24; Si -1.74 -2.51 1.84"}}}, "+2": {"mean_from_its_crystal_eV": {"r²SCAN": -4.89, "r²SCAN+rVV10": -5.2, "PBEsol": -4.46}, "mean_from_the_free_atom_eV": {"r²SCAN": -6.9, "r²SCAN+rVV10": -7.4, "PBEsol": -6.58, "HSE06": -6.73, "DD-PBE0": -7.05}, "r²SCAN_lowest_sites": {"cell 1": {"from_its_crystal_eV": -5.36, "charge_correction_in_that_eV": 1.05, "film's_bonds_changed": "none", "neighbours_Å": "O 2.70, O 2.74, O 2.82, O 2.87, O 2.92, O 3.00, O 3.01, O 3.20", "guest's_Bader_charge_e": 1.75, "cell's_moment_μB": 0, "atoms_within_3.6_Å_of_the_guest_xyz": "O -0.25 -0.68 -2.60; O 0.03 1.84 2.04; O 2.41 0.07 1.46; O 1.60 -1.86 -1.50; O -2.05 -1.15 1.73; O 0.47 -0.95 2.80; O 2.58 1.38 -0.71; O -1.51 2.82 0.10; Si -1.34 2.67 1.70; O 1.84 -2.77 0.99; O -2.09 1.14 -2.56; Si 1.98 -0.41 2.97"}, "cell 2": {"from_its_crystal_eV": -4.67, "charge_correction_in_that_eV": 0.97, "film's_bonds_changed": {"broken": {"Hf–O": 1}, "made": {"Hf–O": 1}}, "neighbours_Å": "O 2.58, O 2.86, O 2.87, O 2.92, O 2.94, O 3.00, O 3.08, O 3.21, O 3.30", "guest's_Bader_charge_e": 1.71, "cell's_moment_μB": 0, "atoms_within_3.6_Å_of_the_guest_xyz": "O -1.61 0.26 -1.99; O 2.19 1.57 -0.93; O -1.25 2.03 1.60; O 2.81 -0.74 -0.19; O -0.43 -0.05 2.90; O 1.23 -2.74 0.06; O 1.67 -0.44 -2.55; Si 2.79 0.16 -1.57; O -2.33 -2.16 -0.42; O -3.25 0.37 0.49; Hf -2.55 0.59 2.32; O -0.44 3.54 -0.36; Hf -3.34 -0.58 -1.20"}, "cell 3": {"from_its_crystal_eV": -4.64, "charge_correction_in_that_eV": 0.95, "film's_bonds_changed": {"broken": {"Hf–O": 1, "Si–O": 1}, "made": {"Si–O": 1}}, "neighbours_Å": "O 2.71, O 2.78, O 2.80, O 3.00, O 3.16, O 3.19, O 3.40", "guest's_Bader_charge_e": 1.72, "cell's_moment_μB": 0, "atoms_within_3.6_Å_of_the_guest_xyz": "O -1.79 1.37 1.51; O 2.57 1.05 0.19; O -1.21 -1.23 2.20; O 0.16 2.93 0.59; O 1.45 1.53 2.35; O 1.59 -1.06 2.55; Si -1.43 2.82 0.88; O 0.37 -0.02 -3.38; O 0.31 2.38 -2.47; O -0.33 -3.04 -1.59; O -2.71 -2.19 0.28; Si -1.86 -2.57 1.59"}}}}, "charges_with_no_value": {"+1": "In r²SCAN an electron lies in the film, away from the guest, in most or all of the cells."}, "doubts": ["Some of these results are doubtful; see the notes after them."], "notes_on_the_results": {"doubts": ["At charge 0 in cell 2, in r²SCAN, r²SCAN+rVV10, PBEsol, HSE06 and DD-PBE0, an electron lies in the film, away from the guest.", "At charge +2 in cell 3, the film ends 0.25 eV lower in r²SCAN once the guest is taken out again, and that gain isn't counted."]}, "run_times": ["the guest's starting places, by geometry alone, 3 runs: 7 to 10 s each on 4 vCPUs (AMD EPYC 9755).", "relaxations with a learned potential, and not DFT, 18 runs (109 atoms): 6 to 19 s each on one shared H100.", "relaxations at each charge, in r²SCAN at the searches' cutoff, in our DFT code, 3 runs (109 atoms): 41 to 58 s each on one H100.", "relaxations at each charge, in r²SCAN at the searches' cutoff, in our DFT code, 7 runs (109 atoms): 62 to 128 s each on 4 vCPUs (AMD EPYC 9755).", "single points in r²SCAN, then r²SCAN+rVV10, then PBEsol, with the search for lower states, in our DFT code, 9 runs (108 to 109 atoms): 150 to 436 s each on 8 vCPUs (AMD EPYC, AMD EPYC 9755).", "single points in HSE06, then DD-PBE0, with the search for lower states, in our DFT code, 3 runs (108 atoms): 18 to 23 s each on one H200.", "relaxations of the film with the guest taken out, in r²SCAN at the searches' cutoff, in our DFT code, 3 runs (108 atoms): 189 to 448 s each on 4 vCPUs (AMD EPYC 9755).", "single points in r²SCAN, with the search for lower states, in our DFT code, 2 runs (108 atoms): 91 to 133 s each on 8 vCPUs (AMD EPYC 9755).", "single points in HSE06, then DD-PBE0, with the search for lower states, in our DFT code, 6 runs (109 atoms): 17 to 27 s each on one H100.", "the free atom in r²SCAN, in our DFT code (1 atoms): 441 s on 8 vCPUs (AMD EPYC).", "the free atom in r²SCAN+rVV10, in our DFT code (1 atoms): 303 s on 8 vCPUs (AMD EPYC).", "the free atom in PBEsol, in our DFT code (1 atoms): 15 s on 8 vCPUs (AMD EPYC).", "the free atom in HSE06, in our DFT code (1 atoms): 33 s on 8 vCPUs (AMD EPYC).", "the free atom in DD-PBE0, in our DFT code (1 atoms): 75 s on 8 vCPUs (AMD EPYC 9755).", "the guest's own crystal, relaxed in r²SCAN, in our DFT code (1 atoms): 53 s on 8 vCPUs (AMD EPYC).", "the guest's own crystal, relaxed in r²SCAN+rVV10, in our DFT code (1 atoms): 241 s on 8 vCPUs (AMD EPYC).", "the guest's own crystal, relaxed in PBEsol, in our DFT code (1 atoms): 17 s on 8 vCPUs (AMD EPYC)."]}